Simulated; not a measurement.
{"formula": "LaY2SnN", "space_group": "P4/mmm", "property": "Mössbauer parameters", "of": {"nucleus": "119Sn"}, "method": {"name": "r²SCAN", "program": "dft", "known_error": "In our tests its isomer shifts missed 27 measured ones by 0.12 mm/s on average, and its splittings were typically a quarter off, and too large for tin(II)."}, "notes": ["The parameters are for atoms at rest. Velocities are for the γ ray of 23.87 keV. The splitting has the sign of eQVzz, for the excited level's tabulated quadrupole moment Q of −132 mb (Stone, IAEA, INDC(NDS)-0833, 2021).", "The isomer shift is against CaSnO₃ or SnO₂, from the density at the nucleus by a straight line that is fitted to the measured shifts of 27 sites. How well it ranks similar crystals hasn't been tested.", "Spin–orbit coupling is left out, which can move the gradients at and beside Sn. In our tests it moved some heavy elements' by next to nothing, and Bi's in Bi₂Se₃ by over half."], "structure": {"cell": {"a": 4.838, "c": 5.067}, "sites": [["La", "1a", 0, 0, 0], ["Y", "2e", 0, 0.5, 0.5], ["Sn", "1c", 0.5, 0.5, 0], ["N", "1b", 0, 0, 0.5]], "relaxed_in": "r²SCAN", "starting_structure": "a calculated one from the Alexandria database"}, "values": {"sites": {"Sn": {"isomer_shift_mm_per_s": 1.7, "quadrupole_splitting_mm_per_s": -0.64, "Vzz_1e21_V_per_m2": 7.72, "asymmetry": 0, "Vzz_axis": "along c"}}}, "ground_state": {"method": "r²SCAN", "program": "dft", "energy_above_hull_meV_per_atom": 107, "magnetic_order": "none"}, "notes_on_the_results": {"notes": ["By Löwdin's projections, Sn's valence shell holds 1.35 s and 3.19 p electrons, of which the p orbital along the axis of Vzz holds 1.05 electrons, and the two across it 1.07 each on average. These counts move charge from anions to cations, so they compare only between sites with like neighbours, and to about 0.03 electron. In our tests an imbalance of under 0.2 electron followed the gradient poorly. In a few test crystals an s electron was worth about +3.6 mm/s of shift, and a p electron −0.4."]}, "run_times": {"this_property": ["r²SCAN single point with electric field gradients, 2 runs (5 atoms): 16 s (1,568 k-points) and 23 s (3,168 k-points) on 4 vCPUs (AMD EPYC).", "r²SCAN single point (5 atoms, 700 k-points): 11 s on 4 vCPUs (AMD EPYC).", "Together these used 3.3 vCPU-minutes."]}}